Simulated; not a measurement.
{"series": "dissociative adsorption, as the reaction changes (crystal: Si; face: (001)-2×1; cover of the other sites: none; a guest atom: with one As atom in the nearest like top site that isn't bonded to the site; at the two atoms of one dimer (bare Si and bare Si))", "what_changes": "the reaction", "about": "These values are gathered from the members' own records, and the series may have further members that aren't given here. A pair of members is compared in the methods that have both. The methods disagree on it if two put it in opposite orders, each by more than any stated margin, and it's otherwise too close to tell if one is within that margin. Signs are counted likewise. A percentage is null where the mean size is within the margin. Agreement between methods doesn't show that they're right.", "quantities": [{"quantity": "the barrier from the lowest earlier minimum on the surface to the saddle, in eV", "methods_and_checks": ["Plane-wave PAW DFT on slabs in the DFT code, with no zero-point terms. A learned potential proposed the structures, r²SCAN+rVV10 converged them, and any other method is a single point on those. This sort of step missed our check against measurements. Against 3 measured activation energies of hydrides' and HCl's sticking on Si(001) and Ge(001), with zero-point terms added and the lowest of our mechanisms for each, r²SCAN+rVV10 was off by 0.33 eV on average (98% of their mean size), and too low in each. On the same structures the error was 0.26 eV (77%) in HSE06-D3(BJ), 0.21 eV (62%) in rev-vdW-DF2, 0.19 eV (57%) in RPBE. An apparent activation energy of sticking is only a rough measure of the saddle's energy from the gas. RPBE has no dispersion term, so can put a state that dispersion binds, as it does a large adsorbed molecule, far too high. The methods' agreement is therefore also counted without it."], "members": [{"member": "AsH₃(g) → AsH₂* + H*", "note": "Its own record lists a doubt.", "r²SCAN+rVV10": 0.65, "HSE06-D3(BJ)": 0.7, "rev-vdW-DF2": 0.61, "RPBE": 0.58}, {"member": "BH₃(g) → BH₂* + H*", "note": "Its own record lists a doubt. In its lowest product a fragment is also bonded to a further atom of the surface, and other members may have missed such a form.", "r²SCAN+rVV10": 0.07, "HSE06-D3(BJ)": 0.07, "rev-vdW-DF2": 0.06, "RPBE": 0.06}, {"member": "GeH₄(g) → GeH₃* + H*", "r²SCAN+rVV10": 0.32, "HSE06-D3(BJ)": 0.32, "rev-vdW-DF2": 0.35, "RPBE": 0.35}, {"member": "PH₃(g) → PH₂* + H*", "note": "Its own record lists a doubt.", "r²SCAN+rVV10": 0.76, "HSE06-D3(BJ)": 0.82, "rev-vdW-DF2": 0.73, "RPBE": 0.7}, {"member": "SiH₂Cl₂(g) → SiHCl₂* + H*", "note": "Its own record lists a doubt.", "r²SCAN+rVV10": 0.17, "HSE06-D3(BJ)": 0.15, "rev-vdW-DF2": 0.22, "RPBE": 0.27}, {"member": "SiH₃CH₃(g) → SiH₂CH₃* + H*", "note": "Its own record lists a doubt.", "r²SCAN+rVV10": 0.25, "HSE06-D3(BJ)": 0.26, "rev-vdW-DF2": 0.32, "RPBE": 0.33}, {"member": "SiH₄(g) → SiH₃* + H*", "r²SCAN+rVV10": 0.31, "HSE06-D3(BJ)": 0.35, "rev-vdW-DF2": 0.38, "RPBE": 0.16}, {"member": "Si₂H₆(g) → Si₂H₅* + H*", "r²SCAN+rVV10": 0.18, "HSE06-D3(BJ)": 0.2, "rev-vdW-DF2": 0.26, "RPBE": 0.23}], "agreement": {"margin": 0.03, "all methods but RPBE": {"on_each_member's_sign": {"agree": 8, "disagree": 0}, "on_each_pair's_order": {"agree": 25, "disagree": 0, "too_close_to_tell": 3}}, "all methods": {"on_each_member's_sign": {"agree": 8, "disagree": 0}, "on_each_pair's_order": {"agree": 22, "disagree": 4, "too_close_to_tell": 2}}, "HSE06-D3(BJ) against r²SCAN+rVV10": {"on_each_member's_sign": {"agree": 8, "disagree": 0}, "on_each_pair's_order": {"agree": 26, "disagree": 0, "too_close_to_tell": 2}, "mean_difference": 0.02, "mean_absolute_difference_as_percent_of_the_mean_size": 7.4, "mean_absolute_difference_in_changes_between_members_as_percent_of_their_mean_size": 12.2}, "rev-vdW-DF2 against r²SCAN+rVV10": {"on_each_member's_sign": {"agree": 8, "disagree": 0}, "on_each_pair's_order": {"agree": 25, "disagree": 0, "too_close_to_tell": 3}, "mean_difference": 0.0275, "mean_absolute_difference_as_percent_of_the_mean_size": 14.0, "mean_absolute_difference_in_changes_between_members_as_percent_of_their_mean_size": 20.8}, "RPBE against r²SCAN+rVV10": {"on_each_member's_sign": {"agree": 8, "disagree": 0}, "on_each_pair's_order": {"agree": 22, "disagree": 3, "too_close_to_tell": 3}, "mean_difference": -0.00375, "mean_absolute_difference_as_percent_of_the_mean_size": 20.3, "mean_absolute_difference_in_changes_between_members_as_percent_of_their_mean_size": 37.2}}}, {"quantity": "the largest rise on the whole way from the reactants to the products, any desorption included, in eV", "methods_and_checks": ["Plane-wave PAW DFT on slabs in the DFT code, with no zero-point terms. A learned potential proposed the structures, r²SCAN+rVV10 converged them, and any other method is a single point on those. This sort of step missed our check against measurements. Against 3 measured activation energies of hydrides' and HCl's sticking on Si(001) and Ge(001), with zero-point terms added and the lowest of our mechanisms for each, r²SCAN+rVV10 was off by 0.33 eV on average (98% of their mean size), and too low in each. On the same structures the error was 0.26 eV (77%) in HSE06-D3(BJ), 0.21 eV (62%) in rev-vdW-DF2, 0.19 eV (57%) in RPBE. An apparent activation energy of sticking is only a rough measure of the saddle's energy from the gas. RPBE has no dispersion term, so can put a state that dispersion binds, as it does a large adsorbed molecule, far too high. The methods' agreement is therefore also counted without it."], "members": [{"member": "AsH₃(g) → AsH₂* + H*", "note": "Its own record lists a doubt.", "r²SCAN+rVV10": 0.65, "HSE06-D3(BJ)": 0.7, "rev-vdW-DF2": 0.61, "RPBE": 0.58}, {"member": "BH₃(g) → BH₂* + H*", "note": "Its own record lists a doubt. In its lowest product a fragment is also bonded to a further atom of the surface, and other members may have missed such a form.", "r²SCAN+rVV10": 0.07, "HSE06-D3(BJ)": 0.07, "rev-vdW-DF2": 0.06, "RPBE": 0.06}, {"member": "GeH₄(g) → GeH₃* + H*", "r²SCAN+rVV10": 0.32, "HSE06-D3(BJ)": 0.32, "rev-vdW-DF2": 0.35, "RPBE": 0.35}, {"member": "PH₃(g) → PH₂* + H*", "note": "Its own record lists a doubt.", "r²SCAN+rVV10": 0.76, "HSE06-D3(BJ)": 0.82, "rev-vdW-DF2": 0.73, "RPBE": 0.7}, {"member": "SiH₂Cl₂(g) → SiHCl₂* + H*", "note": "Its own record lists a doubt.", "r²SCAN+rVV10": 0.17, "HSE06-D3(BJ)": 0.15, "rev-vdW-DF2": 0.22, "RPBE": 0.4}, {"member": "SiH₃CH₃(g) → SiH₂CH₃* + H*", "note": "Its own record lists a doubt.", "r²SCAN+rVV10": 0.25, "HSE06-D3(BJ)": 0.26, "rev-vdW-DF2": 0.32, "RPBE": 0.33}, {"member": "SiH₄(g) → SiH₃* + H*", "r²SCAN+rVV10": 0.31, "HSE06-D3(BJ)": 0.35, "rev-vdW-DF2": 0.38, "RPBE": 0.32}, {"member": "Si₂H₆(g) → Si₂H₅* + H*", "r²SCAN+rVV10": 0.18, "HSE06-D3(BJ)": 0.2, "rev-vdW-DF2": 0.26, "RPBE": 0.32}], "agreement": {"margin": 0.03, "all methods but RPBE": {"on_each_member's_sign": {"agree": 8, "disagree": 0}, "on_each_pair's_order": {"agree": 25, "disagree": 0, "too_close_to_tell": 3}}, "all methods": {"on_each_member's_sign": {"agree": 8, "disagree": 0}, "on_each_pair's_order": {"agree": 18, "disagree": 4, "too_close_to_tell": 6}}, "HSE06-D3(BJ) against r²SCAN+rVV10": {"on_each_member's_sign": {"agree": 8, "disagree": 0}, "on_each_pair's_order": {"agree": 26, "disagree": 0, "too_close_to_tell": 2}, "mean_difference": 0.02, "mean_absolute_difference_as_percent_of_the_mean_size": 7.4, "mean_absolute_difference_in_changes_between_members_as_percent_of_their_mean_size": 12.2}, "rev-vdW-DF2 against r²SCAN+rVV10": {"on_each_member's_sign": {"agree": 8, "disagree": 0}, "on_each_pair's_order": {"agree": 25, "disagree": 0, "too_close_to_tell": 3}, "mean_difference": 0.0275, "mean_absolute_difference_as_percent_of_the_mean_size": 14.0, "mean_absolute_difference_in_changes_between_members_as_percent_of_their_mean_size": 20.8}, "RPBE against r²SCAN+rVV10": {"on_each_member's_sign": {"agree": 8, "disagree": 0}, "on_each_pair's_order": {"agree": 18, "disagree": 3, "too_close_to_tell": 7}, "mean_difference": 0.0437, "mean_absolute_difference_as_percent_of_the_mean_size": 23.2, "mean_absolute_difference_in_changes_between_members_as_percent_of_their_mean_size": 44.0}}}, {"quantity": "the saddle's energy from the gas, in eV", "methods_and_checks": ["Plane-wave PAW DFT on slabs in the DFT code, with no zero-point terms. A learned potential proposed the structures, r²SCAN+rVV10 converged them, and any other method is a single point on those. This sort of step missed our check against measurements. Against 3 measured activation energies of hydrides' and HCl's sticking on Si(001) and Ge(001), with zero-point terms added and the lowest of our mechanisms for each, r²SCAN+rVV10 was off by 0.33 eV on average (98% of their mean size), and too low in each. On the same structures the error was 0.26 eV (77%) in HSE06-D3(BJ), 0.21 eV (62%) in rev-vdW-DF2, 0.19 eV (57%) in RPBE. An apparent activation energy of sticking is only a rough measure of the saddle's energy from the gas. RPBE has no dispersion term, so can put a state that dispersion binds, as it does a large adsorbed molecule, far too high. The methods' agreement is therefore also counted without it."], "members": [{"member": "AsH₃(g) → AsH₂* + H*", "note": "Its own record lists a doubt.", "r²SCAN+rVV10": -0.38, "HSE06-D3(BJ)": -0.51, "rev-vdW-DF2": -0.26, "RPBE": 0.13}, {"member": "BH₃(g) → BH₂* + H*", "note": "Its own record lists a doubt. In its lowest product a fragment is also bonded to a further atom of the surface, and other members may have missed such a form.", "r²SCAN+rVV10": -2.16, "HSE06-D3(BJ)": -2.12, "rev-vdW-DF2": -1.93, "RPBE": -1.62}, {"member": "GeH₄(g) → GeH₃* + H*", "r²SCAN+rVV10": -0.08, "HSE06-D3(BJ)": -0.18, "rev-vdW-DF2": -0.01, "RPBE": 0.34}, {"member": "PH₃(g) → PH₂* + H*", "note": "Its own record lists a doubt.", "r²SCAN+rVV10": -0.56, "HSE06-D3(BJ)": -0.61, "rev-vdW-DF2": -0.42, "RPBE": -0.03}, {"member": "SiH₂Cl₂(g) → SiHCl₂* + H*", "note": "Its own record lists a doubt.", "r²SCAN+rVV10": -0.22, "HSE06-D3(BJ)": -0.37, "rev-vdW-DF2": -0.13, "RPBE": 0.4}, {"member": "SiH₃CH₃(g) → SiH₂CH₃* + H*", "note": "Its own record lists a doubt.", "r²SCAN+rVV10": -0.28, "HSE06-D3(BJ)": -0.38, "rev-vdW-DF2": -0.16, "RPBE": 0.3}, {"member": "SiH₄(g) → SiH₃* + H*", "r²SCAN+rVV10": -0.13, "HSE06-D3(BJ)": -0.22, "rev-vdW-DF2": -0.02, "RPBE": 0.32}, {"member": "Si₂H₆(g) → Si₂H₅* + H*", "r²SCAN+rVV10": -0.42, "HSE06-D3(BJ)": -0.58, "rev-vdW-DF2": -0.32, "RPBE": 0.32}], "agreement": {"margin": 0.03, "all methods but RPBE": {"on_each_member's_sign": {"agree": 6, "disagree": 0, "too_close_to_tell": 2}, "on_each_pair's_order": {"agree": 25, "disagree": 0, "too_close_to_tell": 3}}, "all methods": {"on_each_member's_sign": {"agree": 1, "disagree": 6, "too_close_to_tell": 1}, "on_each_pair's_order": {"agree": 18, "disagree": 3, "too_close_to_tell": 7}}, "HSE06-D3(BJ) against r²SCAN+rVV10": {"on_each_member's_sign": {"agree": 8, "disagree": 0}, "on_each_pair's_order": {"agree": 26, "disagree": 0, "too_close_to_tell": 2}, "mean_difference": -0.0925, "mean_absolute_difference_as_percent_of_the_mean_size": 19.4, "mean_absolute_difference_in_changes_between_members_as_percent_of_their_mean_size": 11.6}, "rev-vdW-DF2 against r²SCAN+rVV10": {"on_each_member's_sign": {"agree": 6, "disagree": 0, "too_close_to_tell": 2}, "on_each_pair's_order": {"agree": 26, "disagree": 0, "too_close_to_tell": 2}, "mean_difference": 0.123, "mean_absolute_difference_as_percent_of_the_mean_size": 23.2, "mean_absolute_difference_in_changes_between_members_as_percent_of_their_mean_size": 8.3}, "RPBE against r²SCAN+rVV10": {"on_each_member's_sign": {"agree": 1, "disagree": 6, "too_close_to_tell": 1}, "on_each_pair's_order": {"agree": 20, "disagree": 3, "too_close_to_tell": 5}, "mean_difference": 0.549, "mean_absolute_difference_as_percent_of_the_mean_size": 103.8, "mean_absolute_difference_in_changes_between_members_as_percent_of_their_mean_size": 19.0}}}, {"quantity": "the adsorption energy, in eV", "methods_and_checks": ["Plane-wave PAW DFT on slabs in the DFT code, with no zero-point terms. A learned potential proposed the structures, r²SCAN+rVV10 converged them, and any other method is a single point on those. This sort of step missed our check against measurements. Against 3 measured activation energies of hydrides' and HCl's sticking on Si(001) and Ge(001), with zero-point terms added and the lowest of our mechanisms for each, r²SCAN+rVV10 was off by 0.33 eV on average (98% of their mean size), and too low in each. On the same structures the error was 0.26 eV (77%) in HSE06-D3(BJ), 0.21 eV (62%) in rev-vdW-DF2, 0.19 eV (57%) in RPBE. An apparent activation energy of sticking is only a rough measure of the saddle's energy from the gas. RPBE has no dispersion term, so can put a state that dispersion binds, as it does a large adsorbed molecule, far too high. The methods' agreement is therefore also counted without it."], "members": [{"member": "AsH₃(g) → AsH₂* + H*", "note": "Its own record lists a doubt.", "r²SCAN+rVV10": -1.03, "HSE06-D3(BJ)": -1.22, "rev-vdW-DF2": -0.87, "RPBE": -0.45}, {"member": "BH₃(g) → BH₂* + H*", "note": "Its own record lists a doubt. In its lowest product a fragment is also bonded to a further atom of the surface, and other members may have missed such a form.", "r²SCAN+rVV10": -2.22, "HSE06-D3(BJ)": -2.19, "rev-vdW-DF2": -1.98, "RPBE": -1.68}, {"member": "GeH₄(g) → GeH₃* + H*", "r²SCAN+rVV10": -0.4, "HSE06-D3(BJ)": -0.49, "rev-vdW-DF2": -0.36, "RPBE": -0.01}, {"member": "PH₃(g) → PH₂* + H*", "note": "Its own record lists a doubt.", "r²SCAN+rVV10": -1.32, "HSE06-D3(BJ)": -1.44, "rev-vdW-DF2": -1.15, "RPBE": -0.73}, {"member": "SiH₂Cl₂(g) → SiHCl₂* + H*", "note": "Its own record lists a doubt.", "r²SCAN+rVV10": -0.39, "HSE06-D3(BJ)": -0.52, "rev-vdW-DF2": -0.35, "RPBE": 0.13}, {"member": "SiH₃CH₃(g) → SiH₂CH₃* + H*", "note": "Its own record lists a doubt.", "r²SCAN+rVV10": -0.54, "HSE06-D3(BJ)": -0.64, "rev-vdW-DF2": -0.48, "RPBE": -0.02}, {"member": "SiH₄(g) → SiH₃* + H*", "r²SCAN+rVV10": -0.44, "HSE06-D3(BJ)": -0.57, "rev-vdW-DF2": -0.39, "RPBE": 0.16}, {"member": "Si₂H₆(g) → Si₂H₅* + H*", "r²SCAN+rVV10": -0.6, "HSE06-D3(BJ)": -0.78, "rev-vdW-DF2": -0.58, "RPBE": 0.09}], "agreement": {"margin": 0.03, "all methods but RPBE": {"on_each_member's_sign": {"agree": 8, "disagree": 0}, "on_each_pair's_order": {"agree": 26, "disagree": 0, "too_close_to_tell": 2}}, "all methods": {"on_each_member's_sign": {"agree": 3, "disagree": 3, "too_close_to_tell": 2}, "on_each_pair's_order": {"agree": 22, "disagree": 3, "too_close_to_tell": 3}}, "HSE06-D3(BJ) against r²SCAN+rVV10": {"on_each_member's_sign": {"agree": 8, "disagree": 0}, "on_each_pair's_order": {"agree": 27, "disagree": 0, "too_close_to_tell": 1}, "mean_difference": -0.114, "mean_absolute_difference_as_percent_of_the_mean_size": 14.0, "mean_absolute_difference_in_changes_between_members_as_percent_of_their_mean_size": 10.9}, "rev-vdW-DF2 against r²SCAN+rVV10": {"on_each_member's_sign": {"agree": 8, "disagree": 0}, "on_each_pair's_order": {"agree": 26, "disagree": 0, "too_close_to_tell": 2}, "mean_difference": 0.0975, "mean_absolute_difference_as_percent_of_the_mean_size": 11.2, "mean_absolute_difference_in_changes_between_members_as_percent_of_their_mean_size": 13.3}, "RPBE against r²SCAN+rVV10": {"on_each_member's_sign": {"agree": 3, "disagree": 3, "too_close_to_tell": 2}, "on_each_pair's_order": {"agree": 22, "disagree": 3, "too_close_to_tell": 3}, "mean_difference": 0.554, "mean_absolute_difference_as_percent_of_the_mean_size": 63.8, "mean_absolute_difference_in_changes_between_members_as_percent_of_their_mean_size": 14.3}}}, {"quantity": "the reaction energy, in eV", "methods_and_checks": ["Plane-wave PAW DFT on slabs in the DFT code, with no zero-point terms. A learned potential proposed the structures, r²SCAN+rVV10 converged them, and any other method is a single point on those. This sort of step missed our check against measurements. Against 3 measured activation energies of hydrides' and HCl's sticking on Si(001) and Ge(001), with zero-point terms added and the lowest of our mechanisms for each, r²SCAN+rVV10 was off by 0.33 eV on average (98% of their mean size), and too low in each. On the same structures the error was 0.26 eV (77%) in HSE06-D3(BJ), 0.21 eV (62%) in rev-vdW-DF2, 0.19 eV (57%) in RPBE. An apparent activation energy of sticking is only a rough measure of the saddle's energy from the gas. RPBE has no dispersion term, so can put a state that dispersion binds, as it does a large adsorbed molecule, far too high. The methods' agreement is therefore also counted without it."], "members": [{"member": "AsH₃(g) → AsH₂* + H*", "note": "Its own record lists a doubt.", "r²SCAN+rVV10": -2.56, "HSE06-D3(BJ)": -2.65, "rev-vdW-DF2": -2.33, "RPBE": -1.94}, {"member": "BH₃(g) → BH₂* + H*", "note": "Its own record lists a doubt. In its lowest product a fragment is also bonded to a further atom of the surface, and other members may have missed such a form.", "r²SCAN+rVV10": -2.51, "HSE06-D3(BJ)": -2.41, "rev-vdW-DF2": -2.28, "RPBE": -1.9}, {"member": "GeH₄(g) → GeH₃* + H*", "r²SCAN+rVV10": -2.45, "HSE06-D3(BJ)": -2.53, "rev-vdW-DF2": -2.23, "RPBE": -1.85}, {"member": "PH₃(g) → PH₂* + H*", "note": "Its own record lists a doubt.", "r²SCAN+rVV10": -2.43, "HSE06-D3(BJ)": -2.48, "rev-vdW-DF2": -2.2, "RPBE": -1.83}, {"member": "SiH₂Cl₂(g) → SiHCl₂* + H*", "note": "Its own record lists a doubt.", "r²SCAN+rVV10": -2.53, "HSE06-D3(BJ)": -2.69, "rev-vdW-DF2": -2.33, "RPBE": -1.67}, {"member": "SiH₃CH₃(g) → SiH₂CH₃* + H*", "note": "Its own record lists a doubt. In RPBE another of its products lies lower.", "r²SCAN+rVV10": -2.43, "HSE06-D3(BJ)": -2.54, "rev-vdW-DF2": -2.21, "RPBE": -1.68}, {"member": "SiH₄(g) → SiH₃* + H*", "r²SCAN+rVV10": -2.32, "HSE06-D3(BJ)": -2.39, "rev-vdW-DF2": -2.09, "RPBE": -1.75}, {"member": "Si₂H₆(g) → Si₂H₅* + H*", "r²SCAN+rVV10": -2.61, "HSE06-D3(BJ)": -2.78, "rev-vdW-DF2": -2.38, "RPBE": -1.68}], "agreement": {"margin": 0.03, "all methods but RPBE": {"on_each_member's_sign": {"agree": 8, "disagree": 0}, "on_each_pair's_order": {"agree": 19, "disagree": 3, "too_close_to_tell": 6}}, "all methods": {"on_each_member's_sign": {"agree": 8, "disagree": 0}, "on_each_pair's_order": {"agree": 7, "disagree": 15, "too_close_to_tell": 6}}, "HSE06-D3(BJ) against r²SCAN+rVV10": {"on_each_member's_sign": {"agree": 8, "disagree": 0}, "on_each_pair's_order": {"agree": 19, "disagree": 3, "too_close_to_tell": 6}, "mean_difference": -0.0787, "mean_absolute_difference_as_percent_of_the_mean_size": 4.2, "mean_absolute_difference_in_changes_between_members_as_percent_of_their_mean_size": 84.5}, "rev-vdW-DF2 against r²SCAN+rVV10": {"on_each_member's_sign": {"agree": 8, "disagree": 0}, "on_each_pair's_order": {"agree": 23, "disagree": 0, "too_close_to_tell": 5}, "mean_difference": 0.224, "mean_absolute_difference_as_percent_of_the_mean_size": 9.0, "mean_absolute_difference_in_changes_between_members_as_percent_of_their_mean_size": 9.5}, "RPBE against r²SCAN+rVV10": {"on_each_member's_sign": {"agree": 8, "disagree": 0}, "on_each_pair's_order": {"agree": 11, "disagree": 9, "too_close_to_tell": 8}, "mean_difference": 0.693, "mean_absolute_difference_as_percent_of_the_mean_size": 27.9, "mean_absolute_difference_in_changes_between_members_as_percent_of_their_mean_size": 140.8}}}]}